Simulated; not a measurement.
{"material": "CaAlSi", "space_group": "P6_3/mmc (194)", "method": "Plane-wave PAW DFT in our DFT code, on a perfect, fully ordered crystal, which may really be disordered, or stable only at another pressure or temperature. The main method, r²SCAN, relaxed it at 0 K within its space group, and searched its primitive cell for a lower electronic or magnetic state. Its Fermi surface is in r²SCAN, PBEsol, LAK (the meta-GGA of Lebeda, Aschebrock and Kümmel) and HSE06, all from that structure and any moments, with no further search. Spin–orbit coupling is left out unless it's named. The interpolated bands were cut into sheets at a row of energies, for a thermal mean at 295 K, and Chambers's formula was summed over the electrons' semiclassical orbits on them, without magnetic breakdown. Except in any section on phonons, the scattering isn't calculated. Every state is assumed to have either the same mean free path λ or the same relaxation time, whose size then cancels from the weak-field Hall coefficient.", "definitions": "The Hall tensor R is that of E = (R B) × J, and is negative for electrons. Its mean is a third of its trace. The Hall density is 1/|eR|, from that mean, and counts the carriers only for a single round pocket. ρλ is the resistivity times an equal path, and its mean is that of the mean conductivity. The Hall mobility is the size of the mean R over the mean resistivity, so in an anisotropic metal it mixes directions. It's left out where the anisotropy is extreme, or puts it above the mobility for every choice of axes. The ballistic conductance is per area of the named plane. x lies along a, y in the plane of a and b, and z at right angles to both.", "tests": "Our tests, as shares of a Hall tensor's largest component (or of 0.5e-10 m³/C, if that is more), for assumed scattering: in the main method, finer meshes and sheets moved about 4,000 metals' tensors at 0 K by a median 0.3%, about one in 100 by over 10%, and the worst by 56%. Our own sum over the triangles stands in for the orbits where the usual sheets failed, where ρλ differs over tenfold between directions, or where the tensors at 0 and 295 K lie very far apart. In PBEsol, VASP with BoltzTraP2 repeated 131 cells of up to 8 atoms within a median 2.5% for equal paths and 5% for equal times, though a tenth were over about 20% off, and the worst 73%. The finer settings moved the mean transverse magnetoresistance at 100 T nm by a median 0.3% of itself and up to 20%, where it's over 0.001%. HSE06's k-mesh is twice as coarse as the others', and neither it nor the phonons' meshes were tested.", "lab_check": "Our Hall coefficients missed their lab check, which was fixed beforehand for equal paths. In 15 nonmagnetic compounds at room temperature, two of them silicides and none an aluminide, the main method's differed from the measured ones by a median 59%, with one sign wrong, and 5 of 14 elements' signs were wrong too. For equal times the compounds' differed by 57%, with no sign wrong. With the phonons' own scattering they differed by 39%, with no sign wrong, in the 14 that gave a value. Most of the measurements are of films or were read off figures, and three doubtful ones were left out. Other studies of three of our worst misses, which we looked for only afterwards, differ from those used by up to tenfold and lie nearer to ours, so these figures may overstate our errors up to twofold.", "doubts": ["Some of these results are doubtful; see the notes after them."], "with_the_phonons'_scattering": "Its phonons weren't calculated, so its stability is unchecked too.", "Hall_coefficient_at_295_K_for_assumed_scattering_1e-10_m3_C": {"r²SCAN": {"equal_mean_free_paths": {"field along a": -0.01, "field along c": -1.86, "mean": -0.625}, "equal_relaxation_times": {"field along a": 2.63, "field along c": -0.801, "mean": 1.49}}, "PBEsol": {"equal_mean_free_paths": {"field along a": 0.704, "field along c": -1.15, "mean": 0.086}, "equal_relaxation_times": {"field along a": 1.7, "field along c": -1.05, "mean": 0.781}}, "LAK": {"equal_mean_free_paths": {"field along a": 0.191, "field along c": -2.16, "mean": -0.593}, "equal_relaxation_times": {"field along a": 2.99, "field along c": -0.608, "mean": 1.79}}, "HSE06": {"equal_mean_free_paths": {"field along a": -0.067, "field along c": -1.94, "mean": -0.692}, "equal_relaxation_times": {"field along a": 2.11, "field along c": -0.399, "mean": 1.27}}}, "its_mean_for_equal_paths": {"sign": "The methods disagree on its sign.", "range_across_methods_1e-10_m3_C": 0.778, "as_percent_of_their_mean_size": 160.0, "equal_times_give_the_opposite_sign_in": ["r²SCAN", "LAK", "HSE06"]}, "by_band_in_r²SCAN_for_equal_paths": {"about": "The bands near the Fermi level, upwards in energy, but for those with next to no part. Two that a screw axis sticks together on a face of the zone count as one.", "bands": [{"percent_of_the_conductivity": 31.8, "part_of_the_mean_Hall_coefficient_1e-10_m3_C": -1.74}, {"percent_of_the_conductivity": 37.0, "part_of_the_mean_Hall_coefficient_1e-10_m3_C": 2.77}, {"percent_of_the_conductivity": 31.2, "part_of_the_mean_Hall_coefficient_1e-10_m3_C": -1.66}]}, "magnetoresistance": {"about": "The rise of the resistivity in a field, in % and to no finer than 0.001, for equal paths. It depends only on the field times the path. A mean is over fields and currents along x, y and z. These values have no lab check.", "transverse_mean": {"r²SCAN": {"100 T nm": 1.6, "1000 T nm": 58.0}, "PBEsol": {"100 T nm": 1.4, "1000 T nm": 48.0}, "LAK": {"100 T nm": 1.6, "1000 T nm": 62.0}, "HSE06": {"100 T nm": 1.5, "1000 T nm": 57.0}}, "longitudinal_mean": {"r²SCAN": {"100 T nm": 0.36, "1000 T nm": 8.3}, "PBEsol": {"100 T nm": 0.36, "1000 T nm": 8.6}, "LAK": {"100 T nm": 0.37, "1000 T nm": 8.2}, "HSE06": {"100 T nm": 0.37, "1000 T nm": 8.1}}, "in_r²SCAN_at_100_T_nm": {"field along x": {"current along x": 0.2, "current along y": 0.26, "current along z": 3.0}, "field along y": {"current along x": 0.25, "current along y": 0.2, "current along z": 3.0}, "field along z": {"current along x": 1.5, "current along y": 1.5, "current along z": 0.69}}}, "Fermi_surface": {"r²SCAN": {"rho_lambda_1e-16_ohm_m2": {"along a": 17.9, "along c": 54.6, "mean": 23.0}, "mean_speed_1e5_m_s": 6.18, "ballistic_conductance_1e15_S_m2": {"(0001)": 0.165, "(10-10)": 0.379, "(11-20)": 0.377, "(10-11)": 0.377}}, "PBEsol": {"rho_lambda_1e-16_ohm_m2": {"along a": 17.0, "along c": 41.2, "mean": 21.2}, "mean_speed_1e5_m_s": 6.01, "ballistic_conductance_1e15_S_m2": {"(0001)": 0.2, "(10-10)": 0.401, "(11-20)": 0.399, "(10-11)": 0.4}}, "LAK": {"rho_lambda_1e-16_ohm_m2": {"along a": 18.4, "along c": 63.1, "mean": 24.1}, "mean_speed_1e5_m_s": 6.17, "ballistic_conductance_1e15_S_m2": {"(0001)": 0.151, "(10-10)": 0.366, "(11-20)": 0.364, "(10-11)": 0.363}}, "HSE06": {"rho_lambda_1e-16_ohm_m2": {"along a": 18.2, "along c": 53.4, "mean": 23.3}, "mean_speed_1e5_m_s": 6.86, "ballistic_conductance_1e15_S_m2": {"(0001)": 0.168, "(10-10)": 0.372, "(11-20)": 0.37, "(10-11)": 0.37}}}, "at_0_K": {"Hall_coefficient_1e-10_m3_C": {"r²SCAN": {"equal_mean_free_paths": {"field along a": -0.851, "field along c": -2.16, "mean": -1.29}, "equal_relaxation_times": {"field along a": 2.63, "field along c": -0.818, "mean": 1.48}}}, "largest_change_of_a_component_with_finer_meshes_and_sheets_in_r²SCAN": {"equal_mean_free_paths": {"1e-10_m3_C": 0.008, "percent_of_the_largest_component": 0.4}, "equal_relaxation_times": {"1e-10_m3_C": 0.003, "percent_of_the_largest_component": 0.1}}}, "copper_calculated_likewise": {"Hall_coefficient_at_295_K_1e-10_m3_C": {"with_the_phonons'_scattering": {"r²SCAN": -0.399, "PBEsol": -0.389, "RPBE": -0.477}, "equal_mean_free_paths": {"r²SCAN": -0.357, "PBEsol": -0.358, "LAK": -0.35, "HSE06": -0.375}, "equal_relaxation_times": {"r²SCAN": -0.452, "PBEsol": -0.453, "LAK": -0.444, "HSE06": -0.472}}, "transverse_magnetoresistance_at_100_T_nm_percent": {"r²SCAN": 0.027, "PBEsol": 0.027, "LAK": 0.027, "HSE06": 0.028}}, "structure_in_r²SCAN": {"conventional_cell": {"lengths_A": [4.1913, 4.1913, 26.3303], "angles_deg": [90.0, 90.0, 120.0]}, "primitive_vectors_A": [[4.1913, 0.0, 0.0], [-2.0957, 3.6298, 0.0], [0.0, 0.0, 26.3303]], "fractional_sites": [["Ca", 0.0, 0.0, 0.0], ["Ca", 0.0, 0.0, 0.5], ["Ca", 0.0, 0.0, 0.1677], ["Ca", 0.0, 0.0, 0.6677], ["Ca", 0.0, 0.0, 0.8323], ["Ca", 0.0, 0.0, 0.3323], ["Al", 0.3333, 0.6667, 0.25], ["Al", 0.6667, 0.3333, 0.75], ["Al", 0.3333, 0.6667, 0.0895], ["Al", 0.6667, 0.3333, 0.5895], ["Al", 0.6667, 0.3333, 0.9105], ["Al", 0.3333, 0.6667, 0.4105], ["Si", 0.3333, 0.6667, 0.75], ["Si", 0.6667, 0.3333, 0.25], ["Si", 0.3333, 0.6667, 0.5789], ["Si", 0.6667, 0.3333, 0.0789], ["Si", 0.6667, 0.3333, 0.4211], ["Si", 0.3333, 0.6667, 0.9211]]}, "notes_on_the_results": {"doubts": ["In HSE06 the program warned of a possible lower state, with a gap or unpaired spins, though true metals can get that warning too. None was searched for.", "The mean Hall coefficient's sign depends on the scattering: r²SCAN's for equal paths is the opposite of that for equal times, and so may be wrong.", "In r²SCAN its bands' parts of the mean Hall coefficient for equal paths nearly cancel, so unequal scattering could change even its sign.", "In r²SCAN its ρλ differs 3.1-fold between directions, so a polycrystal's Hall coefficient can lie far from this mean."]}, "run_times": ["r²SCAN relaxation of the crystal, with a search for lower electronic states, in our DFT code (18 atoms): 211 s on 32 vCPUs (AMD EPYC).", "r²SCAN Fermi sheets at 295 K, with their orbits in a magnetic field, in our DFT code (18 atoms): 187 s on 16 vCPUs (Intel Xeon).", "r²SCAN Fermi sheets at 0 K, with their orbits in a magnetic field, in our DFT code, 2 runs (18 atoms): 71 to 120 s each on 16 vCPUs (Intel Xeon).", "PBEsol Fermi sheets at 295 K, with their orbits in a magnetic field, in our DFT code (18 atoms): 162 s on 16 vCPUs (Intel Xeon).", "LAK Fermi sheets at 295 K, with their orbits in a magnetic field, in our DFT code (18 atoms): 111 s on 16 vCPUs (AMD EPYC).", "HSE06 Fermi sheets at 295 K, with their orbits in a magnetic field, in our DFT code (18 atoms): 173 s on 16 vCPUs (AMD EPYC)."]}